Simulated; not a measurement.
{"formula": "KZnPO4", "space_group": "Pna2_1", "property": "piezoelectric response", "method": {"name": "r²SCAN, from the Berry phases and stresses of strained cells, the Born charges and the vibrations at Γ, at 0 K", "program": "dft", "known_error": "In our tests of r²SCAN on three crystals like wurtzite, d₃₃ was 2 to 20% from the measured one, and a soft crystal's coefficients, or those whose electrons' and atoms' parts largely cancel, can be much further off."}, "notes": ["The remaining notes are on the crystal's structure and ground state.", "A real form can lie above another if it is made at high pressure or temperature. DFT can also misrank two forms, as r²SCAN puts rutile above anatase, and hcp Co above bcc.", "The gap in r²SCAN is typically 20 to 30% too narrow, by our tests."], "structure": {"cell": {"a": 8.513, "b": 8.991, "c": 5.305}, "sites": [["K", "4a", 0.0029, 0.236, 0], ["Zn", "4a", 0.1965, 0.5845, 0.0092], ["P", "4a", 0.2087, 0.4238, 0.506], ["O", "4a", 0.0303, 0.4214, 0.48], ["O", "4a", 0.2178, 0.9366, 0.7398], ["O", "4a", 0.235, 0.7815, 0.1404], ["O", "4a", 0.2375, 0.0592, 0.1637]], "relaxed_in": "r²SCAN", "starting_structure": "a calculated one from the Materials Project"}, "values": {"largest_longitudinal_e_C_per_m2": null, "largest_longitudinal_d_pC_per_N": null, "largest_shear_d_pC_per_N": null, "size_of_hydrostatic_d_pC_per_N": null, "largest_longitudinal_g_mV_m_per_N": null, "largest_thickness_coupling_k2_percent": null, "largest_shear_thickness_coupling_k2_percent": null, "largest_clamped_film_e31f_C_per_m2": null, "largest_harvesting_figure_GPa": null, "e_C_per_m2": null, "d_pC_per_N": null}, "ground_state": {"method": "r²SCAN", "program": "dft", "energy_above_hull_meV_per_atom": 10, "magnetic_order": "none"}, "notes_on_the_results": {"notes": ["No reliable coefficients were found. A vibration at Γ is imaginary, at 41i cm⁻¹, so in r²SCAN the crystal would distort, unless zero-point motion or heat holds it. The response to a strain is given only at a minimum. That vibration's kinetic energy is 84% O. Moving the atoms along the vibration at 41i cm⁻¹ would lower the space group to P2_1.", "The remaining notes are on the crystal's structure and ground state.", "The crystal lies 10 meV per atom above another structure of this formula, one from the Materials Project in space group P6_3."]}, "run_times": {"this_property": ["r²SCAN DFPT Γ-point phonons, permittivity and Born charges with their ground state (28 atoms, 24 k-points, further k-points of its own for the field's response): 89 s on 16 vCPUs (AMD EPYC)."]}}